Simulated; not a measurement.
{"formula": "La5Zn2In5", "space_group": "C2/m", "property": "relaxed structure and formation energy", "method": {"name": "r²SCAN", "program": "dft", "known_error": "On alloys and other crystals with few anions or none in our tests, it missed measured formation enthalpies by 0.05 eV per atom and volumes by 1.5% on average. Its competing phases and elements may have used any of our builds. Put on one zero, their energies agreed within 0.13 meV per atom in nine of ten, but about one magnetic run in fifty ended in another state."}, "notes": ["The hull is built from a list of measured and predicted phases of these elements, in the same method. Most of those were relaxed by a learned potential and then loosely by DFT, which in a few left the potential's cell as it was.", "The states at the Fermi level are averaged over about 0.1 eV.", "A label such as La1 counts that element's sites, in the structure's order.", "The formation energy is relative to double hcp La, hcp Zn and tetragonal In.", "Our list of phases has no other structure of this formula, so none was compared."], "values": {"formation_energy_eV_per_atom": -0.571, "energy_above_hull_meV_per_atom": 59, "cohesive_energy_eV_per_atom": 3.45, "band_gap_eV": 0.0, "states_at_fermi_level_per_eV_per_atom": 0.45, "unenhanced_sommerfeld_coefficient_mJ_per_K2_per_mol_of_atoms": 1.07, "density_g_per_cm3": 6.84, "volume_Å3_per_atom": 28.32, "magnetic_order": "none", "dimensions_of_bonding": 3, "is_polar": false, "nearest_neighbours_Å": {"Zn–In": 2.84, "In–In": 3.11, "La–Zn": 3.15, "La–In": 3.29}, "neighbours": {"La1": "4 Zn at 3.22 Å, 6 In (4 at 3.30 and 2 at 3.32 Å) and 4 La (2 at 3.71 and 2 at 4.10 Å)", "La2": "3 Zn (1 at 3.15 and 2 at 3.70 Å), 7 In at 3.43 to 3.63 Å and 5 La at 3.71 to 4.08 Å", "La3": "8 In (4 at 3.29 to 3.31 and 4 at 3.73 to 3.95 Å), 1 Zn at 3.30 Å and 5 La at 3.75 to 4.10 Å", "Zn": "4 In (2 at 2.84, 1 at 2.85 and 1 at 3.15 Å) and 6 La (4 at 3.15 to 3.30 and 2 at 3.70 Å)", "In1": "4 In (2 at 3.11 and 2 at 3.23 Å) and 8 La (4 at 3.63 and 4 at 3.73 Å) [cuboctahedron]", "In2": "2 Zn at 2.84 Å, 1 In at 3.11 Å and 7 La at 3.29 to 3.88 Å", "In3": "2 Zn at 2.85 and 3.15 Å, 1 In at 3.23 Å and 7 La (6 at 3.30 to 3.43 and 1 at 3.95 Å)"}, "lowest_mixture_of_other_formulas": [{"formula": "LaIn", "space_group": "I4/mmm", "share_of_atoms": 0.5, "formation_energy_eV_per_atom": -0.66, "structure_is_from": "our own calculations"}, {"formula": "LaZnIn", "space_group": "P6_3mc", "share_of_atoms": 0.5, "formation_energy_eV_per_atom": -0.6, "structure_is_from": "our own calculations"}], "energy_above_that_mixture_meV_per_atom": 59}, "structure": {"cell": {"a": 16.629, "b": 4.946, "c": 10.709, "beta": 129.48}, "sites": [["La", "2a", 0, 0, 0], ["La", "4i", 0.132, 0, 0.4385], ["La", "4i", 0.164, 0, 0.8333], ["Zn", "4i", 0.3456, 0, 0.7949], ["In", "2d", 0, 0.5, 0.5], ["In", "4i", 0.2581, 0, 0.2703], ["In", "4i", 0.4703, 0, 0.1714]], "relaxed_in": "r²SCAN", "before_relaxation": {"source": "a calculated one from the Alexandria database", "space_group": "C2/m", "cell": {"a": 16.681, "b": 4.973, "c": 10.675, "beta": 129.63}, "sites": [["La", "2a", 0, 0, 0], ["La", "4i", 0.1295, 0, 0.4342], ["La", "4i", 0.167, 0, 0.8331], ["Zn", "4i", 0.3474, 0, 0.7872], ["In", "2d", 0, 0.5, 0.5], ["In", "4i", 0.2572, 0, 0.2714], ["In", "4i", 0.463, 0, 0.1643]]}}, "notes_on_the_results": {"notes": ["DFT reaches this structure both by itself and after a learned potential has taken the relaxation's first steps. No distortion of lower symmetry was looked for, except any that an order of spins or orbitals brings, so the crystal may be unstable against one.", "No lower state came from starting with parallel or opposed spins. The first, coarse run had moments, which died in the relaxation."]}, "run_times": {"relaxation_and_ground_state": ["The learned potential PET-MAD, first guess at the structure, which DFT may not use (12 atoms): 11 s on 4 vCPUs (AMD EPYC).", "r²SCAN single point, 5 runs (12 atoms): from 18 s (120 k-points, light settings) to 39 s (30 k-points, spin-polarised) on 4 vCPUs (AMD EPYC), summing to 2.2 min.", "r²SCAN single point, 10 runs: from 7 s (12 atoms, 144 k-points, light settings) to 30 s (24 atoms, 72 k-points, spin-polarised, light settings) on 16 vCPUs (AMD EPYC), summing to 3.0 min.", "r²SCAN relaxation, 3 runs (12 atoms): from 10 s (48 k-points, 4 steps) to 52 s (135 k-points, spin-polarised, 8 steps) on 16 vCPUs (AMD EPYC), summing to 99 s.", "r²SCAN single point with band energies (12 atoms, 135 k-points, bands at 182 k-points): 18 s on 16 vCPUs (AMD EPYC).", "Together these used 88 vCPU-minutes."]}}